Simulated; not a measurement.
{"formula": "Na3Tl3CoBr8", "space_group": "R-3m", "property": "effective masses", "method": {"name": "r²SCAN+U+rVV10 without spin–orbit coupling or phonons, as the bare bands' conductivity masses, averaged over each edge's carriers at 300 K", "program": "The DFT code and BoltzTraP2 26.3.1"}, "notes": ["A carrier's mass is the harmonic mean over directions.", "The distance to the next band is the least at one k-point, among the states within 0.1 eV of the edge.", "The masses are averaged over magnetic domains.", "Spin–orbit coupling on its heavy atoms can change the masses markedly.", "The moments are held in their order, which a real crystal may have lost at 300 K. Another order, even of nearly the same energy, can halve or double a heavy mass.", "Values are capped at 50 mₑ. A heavier mass is only rough, and the interpolation's noise can make it far too light.", "These masses can depend strongly on the U, and with the same U two codes differed by a quarter in one of our tests. Real carriers in such a crystal may hop as small polarons, which are left out.", "The remaining notes are on the crystal's structure and ground state.", "In our tests on five chlorides and bromides, the gap in r²SCAN with a U was up to 1.5 eV too narrow.", "r²SCAN+U+rVV10 can choose the wrong magnetic order, or give one to a crystal that really has none."], "caution": "Some of these results are doubtful; see the notes after them.", "structure": {"cell": {"a": 8.406, "c": 22.946}, "sites": [["Na", "9d", 0.5, 0, 0.5], ["Tl", "9e", 0.5, 0, 0], ["Co", "3b", 0, 0, 0.5], ["Br", "6c", 0, 0, 0.2377], ["Br", "18h", 0.1507, 0.8493, 0.565]], "relaxed_in": "r²SCAN+U+rVV10 (U = 2.3 eV on Co)", "starting_structure": "a calculated one from the Alexandria database"}, "values": {"electron_mass_mₑ": "over 50", "electron_masses_by_direction_mₑ": {"in the ab plane": "over 50", "along c": "over 50"}, "electron_density_of_states_mass_mₑ": 13, "effective_density_of_conduction_states_at_300_K_per_cm3": 1.1e+21, "distance_to_the_next_conduction_band_of_its_spin_eV": 0.34, "hole_mass_mₑ": 0.78, "hole_masses_by_direction_mₑ": {"in the ab plane": 2.1, "along c": 0.35}, "hole_density_of_states_mass_mₑ": 1.1, "effective_density_of_valence_states_at_300_K_per_cm3": 3e+19, "distance_to_the_next_valence_band_of_its_spin_eV": 0.28}, "ground_state": {"method": "r²SCAN+U+rVV10", "program": "dft", "energy_above_hull_meV_per_atom": 45, "magnetic_order": "antiferromagnetic"}, "notes_on_the_results": {"notes": ["Electrons: 78 mₑ in the ab plane and 120 along c, with a harmonic mean of 88. Their density-of-states mass, with all bands and valleys, is 12.7 mₑ. At the edge's own wavevector, the next band of its spin lies 0.49 eV higher. Among the states within 0.1 eV of the edge, that vertical distance falls to about 0.34 eV.", "The magnetic cell is twice as large as the crystal's primitive cell. That folds the bands, so the next band can be the same one, brought from another wavevector.", "The remaining notes are on the crystal's structure and ground state.", "The spins lie 8.4 Å or more apart and hardly couple, so they would be paramagnetic at all but the lowest temperatures."], "on_the_method": {"known_error": "We have no test on magnets or on bands as narrow as its electrons', whose masses depend strongly on the functional and the U, and whose real carriers often hop as small polarons."}}, "run_times": {"this_property": ["r²SCAN+U+rVV10 single point with band energies, 7 runs (30 atoms, 54 k-points, spin-polarised): from 15 s (bands at 1 k-point) to 3.4 min (bands at 320 k-points) on 16 vCPUs, summing to 13 min.", "BoltzTraP2, band interpolation and Boltzmann transport (30 atoms, 14 bands, 669 irreducible k-points): 11 s on 4 vCPUs (AMD EPYC).", "Together these used 3.4 vCPU-hours."]}}